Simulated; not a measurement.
{"formula": "LuCu3Fe4O12", "space_group": "Im-3", "property": "altermagnetism and spin splitting", "method": {"name": "r²SCAN+U (U = 3 eV on Cu and 2.5 eV on Fe)", "program": "dft", "known_error": "Its classing of a given order agreed with a second analysis for all 137 antiferromagnets in our tests, so it is as sure as the calculated order and structure."}, "notes": ["In the calculated order, spins are opposed in all of the Fe–Fe pairs at 3.68 Å and in none at 5.20 Å. The real crystal's pattern can be another.", "The remaining notes are on the crystal's structure and ground state.", "The measured crystal that matches it was made under high pressure, and may be only metastable at normal pressure.", "In our tests on oxides, the gap in r²SCAN with a U missed measured ones by 0.5 eV on average, and was about as often too wide as too narrow.", "r²SCAN+U can choose the wrong magnetic order, or give one to a crystal that really has none."], "structure": {"cell": {"a": 7.353}, "sites": [["Lu", "2a", 0, 0, 0], ["Cu", "6b", 0, 0.5, 0.5], ["Fe", "8c", 0.25, 0.25, 0.25], ["O", "24g", 0, 0.1646, 0.3065]], "relaxed_in": "r²SCAN+U (U = 3 eV on Cu and 2.5 eV on Fe)", "starting_structure": "a measured one from the Crystallography Open Database"}, "values": {"is_altermagnet": false, "largest_spin_moment_within_a_sphere_μB": 3.89}, "ground_state": {"method": "r²SCAN+U", "program": "dft", "energy_above_hull_meV_per_atom": 66, "magnetic_order": "antiferromagnetic"}, "notes_on_the_results": {"notes": ["It isn't an altermagnet, since a translation takes one spin's atoms to the other's, which makes the two spins' bands the same at every k-point. None of the orders that were searched is one.", "The remaining notes are on the crystal's structure and ground state.", "Against the structure on which the magnetic orders were first compared, the lowest one's relaxation shifts atoms by up to 0.10 Å."]}}